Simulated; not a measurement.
{"formula": "TlRuOCl4", "space_group": "C2/m", "property": "magnetic ordering temperature, exchange couplings and magnons", "method": {"name": "r²SCAN linear response, with a classical Monte Carlo", "program": "The DFT code and UppASD 6.0.2"}, "notes": ["These values belong to the calculated collinear order, which may well not be the real one, and another order would have others.", "The spins are turned slightly, with all the electrons free to relax, and the energy is mapped on E = −Σ J e·e over pairs of unit vectors, so a positive J favours parallel spins.", "The model leaves out anisotropy, which can hold a collinear order against a small gain.", "The Curie–Weiss temperature is much rougher than an ordering temperature, and can have the wrong sign where couplings compete.", "A coupling's neighbours are the number of such pairs that an atom of its first site has, on average.", "The values leave out spin–orbit coupling.", "The remaining notes are on the crystal's structure and ground state.", "Without a U, r²SCAN+rVV10 can turn an insulating oxide or halide with moments into a metal.", "The magnetic orders were compared without spin–orbit coupling, which is strong on Ru, and can change which is lowest.", "r²SCAN+rVV10 can give a metal moments that are too large, or that the real one lacks, and can choose the wrong order."], "caution": "Some of these results are doubtful; see the notes after them.", "structure": {"cell": {"a": 11.916, "b": 3.682, "c": 7.078, "beta": 108.06}, "sites": [["Tl", "2a", 0, 0, 0], ["Ru", "2d", 0, 0.5, 0.5], ["O", "2c", 0, 0, 0.5], ["Cl", "4i", 0.3541, 0, 0.187], ["Cl", "4i", 0.3588, 0, 0.6686]], "relaxed_in": "r²SCAN+rVV10", "starting_structure": "a calculated one, made by putting other elements into a structure from the Materials Project or the Crystallography Open Database and relaxing it with the learned potential PET-OMat"}, "values": {"neel_temperature_K": null, "mean_field_temperature_K": null, "curie_weiss_temperature_K": -862, "model_keeps_the_order": false, "magnon_bandwidth_meV": null, "mean_spins_with_what_they_induce_μB": {"Ru": 1.13}, "chief_couplings": [{"pair": "Ru–Ru", "distance_Å": 3.68, "neighbours": 2, "spins": "opposed", "J_meV": -93.5}, {"pair": "Ru–Ru", "distance_Å": 7.08, "neighbours": 2, "spins": "parallel", "J_meV": -12.0}, {"pair": "Ru–Ru", "distance_Å": 7.36, "neighbours": 2, "spins": "parallel", "J_meV": 8.7}, {"pair": "Ru–Ru", "distance_Å": 7.93, "neighbours": 4, "spins": "half opposed", "J_meV": 0.4}, {"pair": "Ru–Ru", "distance_Å": 7.98, "neighbours": 4, "spins": "opposed", "J_meV": -6.0}]}, "ground_state": {"method": "r²SCAN+rVV10", "program": "dft", "energy_above_hull_meV_per_atom": 45, "magnetic_order": "antiferromagnetic"}, "notes_on_the_results": {"notes": ["The state that began with all its spins parallel has lost its moments, and lies 44 meV per spin above this order in r²SCAN+rVV10, which is far less than parallel spins do in the model. So its spins don't follow the model, and none of these values can be relied on.", "An oxide or a halide without a gap is often a false metal, whose couplings can be far from the real crystal's.", "In this calculation it is a metal.", "All of one atom's couplings add up to: Ru +218 meV. In such a sum each counts as positive where it favours this order. The model fades them out between 12 and 24 Å, and each sum is of the faded ones, though the chief couplings are given whole. In the model, parallel spins lie 220 meV per spin above this order, with the structure held.", "Cooled in UppASD, the model ends in a spiral or canted state, 0.11 meV per spin below this order. That gain is 0.1% of the cooled state's energy. In that state the Ru–Ru pairs at 7.08 Å that are parallel in this order have a mean cosine of −0.99, and the Ru–Ru pairs at 7.98 Å that are opposed in this order have a mean cosine of +0.99.", "In a classical Monte Carlo (UppASD) the cooled state orders at 114 K, against 844 K in mean field. Since that state isn't the collinear order that was calculated, neither of its temperatures is given as a value. Couplings from small turns may not hold so far from the calculated order, so they suggest only that turning some spins would lower it. In two directions or three the order has next to no stiffness against a slow twist, since its couplings are weak there, or cancel. The Monte Carlo's figure then rests on what little holds the order together, and on the shape of the sample that was simulated, so it isn't given as a value. Whether and where the real crystal orders would also depend on quantum fluctuations and on the anisotropy, which is left out.", "The response is on a k-mesh of 336 points, with a smearing of 0.1 eV.", "A metal's distant couplings converge slowly. In our test on 142 metals of up to 16 atoms, by the force theorem, a k-mesh 1.5 times as fine, with the couplings faded out by 36 Å, changed the mean-field temperature by a median 1%. It changed those stiffnesses and magnon speeds that we would give as values by a median 3%, and one in ten by over 14%, and it reversed the order's stability against small turns in 9 of the metals."]}, "run_times": {"this_property": ["r²SCAN single point (14 atoms, 60 k-points, spin-polarised, light settings): 15 s on 16 vCPUs (Intel Xeon).", "r²SCAN single point with exchange couplings (14 atoms, 336 k-points, spin-polarised): 5.4 min on 16 vCPUs (Intel Xeon).", "UppASD, classical Heisenberg Monte Carlo temperature scan with the model's ground state and spin waves (2 spins and 404 couplings per cell, supercells of some thousands of spins): 3.7 min on 2 vCPUs (AMD EPYC).", "Together these used 98 vCPU-minutes."]}}